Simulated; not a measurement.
{"formula": "KNaCe2Se4", "space_group": "P2/m", "property": "effective masses", "method": {"name": "r²SCAN+rVV10 without spin–orbit coupling or phonons, as the bare bands' conductivity masses, averaged over each edge's carriers at 300 K", "program": "The DFT code and BoltzTraP2 26.3.1"}, "notes": ["A carrier's mass is the harmonic mean over directions.", "The distance to the next band is the least at one k-point, among the states within 0.1 eV of the edge.", "The moments are held in their order, which a real crystal may have lost at 300 K. Another order, even of nearly the same energy, can halve or double a heavy mass.", "Values are capped at 50 mₑ. A heavier mass is only rough, and the interpolation's noise can make it far too light.", "The remaining notes are on the crystal's structure and ground state.", "r²SCAN leaves the 4f electron of trivalent Ce at the Fermi level, which can make an insulator a metal. A partly filled 4f shell has several states in r²SCAN, and a calculation can end in one that is up to 0.1 eV per atom above the lowest.", "r²SCAN+rVV10 can choose the wrong magnetic order, or give one to a crystal that really has none."], "caution": "Some of these results are doubtful; see the notes after them.", "structure": {"cell": {"a": 7.521, "b": 4.341, "c": 7.653, "beta": 109.2}, "sites": [["K", "1a", 0, 0, 0], ["Na", "1e", 0.5, 0.5, 0], ["Ce", "1f", 0, 0.5, 0.5], ["Ce", "1g", 0.5, 0, 0.5], ["Se", "2m", 0.2461, 0, 0.7271], ["Se", "2n", 0.2622, 0.5, 0.2777]], "relaxed_in": "r²SCAN+rVV10", "starting_structure": "a calculated one from the Alexandria database"}, "values": {"electron_mass_mₑ": 25, "electron_masses_by_direction_mₑ": {"along b": 12, "at 4° from a": 41, "at 4° from the normal to the ab plane": "over 50"}, "electron_density_of_states_mass_mₑ": 20, "effective_density_of_conduction_states_at_300_K_per_cm3": 2.3e+21, "distance_to_the_next_conduction_band_of_its_spin_eV": 0.0, "hole_mass_mₑ": "over 50", "hole_masses_by_direction_mₑ": {"at 11° from a": "over 50", "at 11° from the normal to the ab plane": "over 50", "along b": "over 50"}, "hole_density_of_states_mass_mₑ": 25, "effective_density_of_valence_states_at_300_K_per_cm3": 3.2e+21, "distance_to_the_next_valence_band_of_its_spin_eV": 0.21}, "ground_state": {"method": "r²SCAN+rVV10", "program": "dft", "energy_above_hull_meV_per_atom": 15, "magnetic_order": "antiferromagnetic", "kind_of_order_is_decided_in_this_method": false}, "notes_on_the_results": {"notes": ["Electrons: 11.5 mₑ along b, 40.6 at 4° from a and 130 at 4° from the normal to the ab plane, with a harmonic mean of 25.2. Their density-of-states mass, with all bands and valleys, is 20.1 mₑ. At the edge's own wavevector, the next band of its spin lies 0.05 eV higher. Among the states within 0.1 eV of the edge, that vertical distance falls to zero.", "Holes: 460 mₑ at 11° from a, 1400 at 11° from the normal to the ab plane and 8000 along b, with a harmonic mean of 980. Their density-of-states mass, with all bands and valleys, is 25.4 mₑ. At the edge's own wavevector, the next band of its spin lies 0.22 eV lower. Among the states within 0.1 eV of the edge, that vertical distance falls to about 0.21 eV.", "The gap of these bands, 0.84 eV, is well under HSE06's, 2.99, so their edges may be other states than the real ones, or have other shapes.", "The conduction band may be cerium's 4f, which r²SCAN misplaces.", "The magnetic cell is twice as large as the crystal's primitive cell. That folds the bands, so the next band can be the same one, brought from another wavevector.", "The remaining notes are on the crystal's structure and ground state.", "The magnetic order is undecided, since the lowest states are too close to rank with confidence.", "The gap depends on the order: in r²SCAN+rVV10 and on the same k-points, another state, with a net moment of 2.0 μB per formula unit, has a gap that is 0.07 eV narrower.", "Beside the open 4f shell of trivalent Ce, the gap in r²SCAN+rVV10 usually opens at the 4f levels, and one of this size was typically a third of HSE06's in our tests."], "on_the_method": {"known_error": "We have no test on magnets or on bands as narrow as its electrons' and holes', whose masses depend strongly on the functional, and whose real carriers often hop as small polarons."}}, "run_times": {"this_property": ["r²SCAN+rVV10 single point with band energies, 7 runs (16 atoms, 120 k-points, spin-polarised): from 5.5 min (bands at 5 k-points) to 13 min (bands at 320 k-points) on 16 vCPUs (Intel Xeon), summing to 64 min.", "BoltzTraP2, band interpolation and Boltzmann transport (16 atoms, 22 bands, 306 irreducible k-points): 24 s on 4 vCPUs (AMD EPYC).", "Together these used 17 vCPU-hours."]}}